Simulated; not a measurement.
{"formula": "NbFe4Ru", "space_group": "F-43m", "property": "surface energy and work function", "of": {"face": "(1 0 0)", "terminations": ["Nb, with 2 Fe at 0.85 Å beneath it as cut", "2 Fe, with Ru at 0.85 Å beneath it as cut"]}, "method": {"name": "r²SCAN on a slab", "program": "dft", "known_error": "In our r²SCAN tests on four faces of Fe and Ni, work functions were 0.25 to 1.0 eV too low, and Fe's mean surface energy matched measurement; other magnets' are untested."}, "notes": ["The slab was started in the crystal's magnetic order, and no other was tried at the face.", "The surface stress is rough: in our test on one face of a metal, it went from 0.8 to 1.9 N/m with the mesh and the thickness.", "The moments are sizes, for each element's outermost atoms, however deep those lie. Each is within a sphere whose radius is about 0.4 of its atom's shortest bond, so a change in that bond at the face changes the value by that alone.", "The cut breaks 25.9 Nb–Fe (2.82 Å), 17.2 Fe–Fe (2.40 Å), 17.2 Fe–Ru (2.82 Å) and 8.6 Nb–Ru (2.95 Å) bonds per nm², for the two new faces together.", "The slab's two sides differ, so its energy and stress are their means, and any pair of numbers is in the order of the terminations.", "The slab is bare and stoichiometric. A learned potential (PET-OMat) chose its cut and starting positions, from which r²SCAN relaxed it, with its middle held. A reconstruction may have been missed, and no other thickness was tried.", "The remaining notes are on the crystal's structure and ground state.", "r²SCAN puts the magnetic metals Cr, Fe and Co too low in energy beside many of their compounds, so one that has been made can seem unstable, most of all where that element is among its competing phases.", "r²SCAN can give a metal moments that are too large, or that the real one lacks, and can choose the wrong order."], "caution": "The crystal's structure or ground state is in some doubt; see the notes after the results.", "structure": {"cell": {"a": 6.812}, "sites": [["Nb", "4a", 0, 0, 0], ["Fe", "16e", 0.6248, 0.6248, 0.6248], ["Ru", "4c", 0.25, 0.25, 0.25]], "relaxed_in": "r²SCAN", "starting_structure": "a calculated one from the Alexandria database", "slab": {"atoms": 24, "thickness_A": 13.6, "surface_cell": {"a": 4.82, "b": 4.82, "gamma": 90.0}}}, "values": {"mean_surface_energy_J_per_m2": 2.74, "work_function_eV": [3.91, 3.94], "mean_tensile_surface_stress_averaged_over_directions_N_per_m": 2.3, "outer_atoms_move_out_from_slab_middle_A": [{"Nb": -0.36}, {"Fe": 0.0}], "moment_within_spheres_of_topmost_atoms_μB": [{"Nb": 0.79, "Fe": 2.88, "Ru": 1.11}, {"Nb": 0.55, "Fe": 3.02, "Ru": 1.3}], "their_moment_within_spheres_in_the_crystal_μB": [{"Nb": 0.56, "Fe": 2.73, "Ru": 1.41}, {"Nb": 0.56, "Fe": 2.73, "Ru": 1.41}]}, "ground_state": {"method": "r²SCAN", "program": "dft", "energy_above_hull_meV_per_atom": 70, "magnetic_order": "ferrimagnetic"}, "notes_on_the_results": {"notes": ["Another cut of this face gives 2.65 J/m², as the mean of its two sides.", "Another cut of this face gives 2.69 J/m².", "The remaining notes are on the crystal's structure and ground state.", "The ground state leaves out spin–orbit coupling, which is strong on Ru, and can change or remove the moments, and with them the order and any gap."]}, "run_times": {"this_property": ["The learned potential PET-OMat, first guess at the structure, which DFT may not use (6 atoms): 10 s on 4 vCPUs (Intel Xeon).", "The learned potential PET-OMat, screening and relaxations of candidate slabs, 3 runs (at most 96 atoms): from 31 s (1 face) to 2.4 min (7 faces) on 16 vCPUs, summing to 3.6 min.", "r²SCAN relaxation in a fixed cell, 8 runs (spin-polarised, cell with vacuum): from 35 s (18 atoms, 64 k-points, 4 steps) to 6.9 min (60 atoms, 24 k-points, 5 steps) on 16 vCPUs (Intel Xeon), summing to 27 min.", "r²SCAN single point, 12 runs (spin-polarised): from 73 s (18 atoms, 144 k-points, cell with vacuum) to 13 min (60 atoms, 49 k-points, cell with vacuum) on 16 vCPUs, summing to 50 min.", "r²SCAN single point, 2 runs (6 atoms, spin-polarised): 3.8 min (2,448 k-points) and 4.4 min (2,880 k-points) on 4 vCPUs (Intel Xeon).", "Together these used 22 vCPU-hours.", "These runs were for 8 cuts of its faces together."]}}